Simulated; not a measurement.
{"property": "adsorption energy", "adsorbate": "MgCp2", "adsorbate_name": "bis(cyclopentadienyl)magnesium", "adsorbate_formula": "C10H10Mg", "surface": "bare anatase TiO₂(101)", "series": ["Adsorption of the compounds MCp2 on bare anatase TiO₂(101), changing the central atom M", "Adsorption of MgCp2 on bare oxides, changing the oxide"], "definition": "The energy of the slab with one adsorbate, less those of the relaxed clean slab and the free adsorbate, so that a negative one means binding. It has no zero-point, thermal or spin–orbit term.", "method": "Plane-wave PAW DFT, with a dipole correction and Gaussian smearing of 0.01 eV, extrapolated to none. r²SCAN+rVV10 relaxed the slabs at a cutoff of 570 eV with the Γ point. rev-vdW-DF2, RPBE-D3, HSE06-D3 and ωB97M-V are self-consistent single points on those structures, at 510 eV (570 for ωB97M-V). D3 is the dftd3 library's, with zero damping for RPBE and Becke–Johnson damping for HSE06. The free adsorbate is in a box, at Γ, relaxed from a conformer that the learned potential OrbMol chose. The DFT code's cutoffs are the middle of a smooth edge, and its single points have its search for lower electronic states. The slab's runs have no spin, and that with the adsorbate was tested for a magnetic state.", "slab": "The slab was cut from the bulk crystal, with 4 corrugated layers, of which the lowest is held. Its back is bare and relaxed. Its cell has 96 O and 48 Ti, and one adsorbate on one side, which is 0.86 per nm².", "search": "The learned potential PET-MAD with D3 and another learned potential proposed poses from 240 starts and 48 further moves. DFT took a few steps in 14 trials, and went on to relax 4. The search was for the whole molecule, and didn't look for its reactions, whose products may lie much lower. A further search with PET-MAD, from 80 more starts, let the molecule's ligands slip on its metal, and DFT's trials include its best whole poses. Starts were put in contact, so a barrier may lie between the gas and a structure here.", "known_errors": "Against 25 measured energies of small molecules on bare MgO, TiO₂ and ZnO, r²SCAN+rVV10 passed our check. It missed them by 0.12 eV on average (20% of their mean), always binding too strongly, and changes between like cases by 0.08 eV (23%). The other methods' errors in the energies were 9% in rev-vdW-DF2, 17% in RPBE-D3, 24% in HSE06-D3 and 19% in ωB97M-V. None of those adsorbates had Mg, so this case counts as unchecked. In 76 adsorptions of molecules on silicon and, less often, its oxide and nitride, mostly weak ones, the mean differences from our values corrected to CCSD(T) were 8% (0.05 eV) for r²SCAN+rVV10, 10% for rev-vdW-DF2, 12% for ωB97M-V, 15% for RPBE-D3 and 17% for HSE06-D3. In 70 random cases, two searches that were at least as thorough as this one differed by over 0.05 eV in five (by up to 1.2 eV, or about 50%), and in a sixth only one of them found a minimum with the molecule whole. So a lower structure is missed in a few per cent or more. In 25 cases, 1.3 to 2 times the area moved the energy by 0.02 eV on average (1%), and 0.19 at most. In 27 cases on nine crystalline faces, a slab half as thick again moved it by 0.01 eV on average (1%) and 0.08 at most, but on rutile TiO₂(110) the thickness moved it by up to 0.3 eV (12%).", "notes": ["A ligand has slipped or loosened, so that 2 of the molecule's 10 Mg–C bonds are still near a normal length."], "doubts": ["Some of these results are doubtful; see the notes after them."], "adsorption_energy_eV": {"r²SCAN+rVV10": -1.45, "rev-vdW-DF2": -1.18, "RPBE-D3": -1.25, "HSE06-D3": -1.71, "ωB97M-V": -1.37}, "agreement": "The 5 functionals agree on the sign. They span 0.53 eV, or 37% of r²SCAN+rVV10's value.", "in_r²SCAN+rVV10": {"geometry": {"about": "A bond here is a distance within 0.4 Å of the sum of two covalent radii, or 0.3 Å with H.", "binding": "Its Mg is bonded to 2 O of the surface; 2 of its C are each bonded to 1 Ti of the surface. Within the adsorbate 6 Mg–C bonds opened.", "bonds_to_the_surface": {"adsorbate Mg (which had bonds to 10 C) to surface O (which had bonds to 2 Ti)": {"ang": [1.98, 2.0], "bond_index_ICOBI": [0.14, 0.15]}, "adsorbate C (which had bonds to 2 C, 1 H and 1 Mg) to surface Ti (which had bonds to 5 O)": {"ang": [2.38, 2.49], "bond_index_ICOBI": [0.33, 0.28]}}, "height_of_its_lowest_Mg_over_the_outermost_O_ang": 1.11, "its_most_changed_bonds_free_and_adsorbed_ang": {"Mg–C": [[2.322, 3.964], [2.322, 3.662], [2.322, 3.45], [2.322, 3.237]], "C–C": [[1.418, 1.38], [1.418, 1.393], [1.418, 1.398], [1.418, 1.437]]}, "largest_move_in_the_slab_but_for_H_ang": {"O": 0.27}, "shortest_distance_to_its_periodic_images_ang": 3.0}, "parts_of_the_energy_eV": {"straining_the_slab": 1.38, "straining_the_adsorbate": 3.27, "between_its_periodic_images_without_the_slab": -0.02, "joining_the_two_in_those_shapes": -6.08}, "rVV10's_term_within_the_whole_eV": -0.72, "bader_charges_e": {"net_on_the_adsorbate's_atoms": 0.48, "at_its_closest_bonds_before_and_after": {"adsorbate Mg (which had bonds to 10 C)": [1.71, 1.73], "surface O (which had bonds to 2 Ti)": [-1.04, -1.25], "adsorbate C (which had bonds to 2 C, 1 H and 1 Mg)": [-0.2, -0.27], "surface Ti (which had bonds to 5 O)": [2.29, 2.29]}}, "dipole_of_the_free_adsorbate_debye": 0.0, "shift_of_the_vacuum_level_on_adsorption_eV": -0.05, "other_relaxed_structures": [{"binding": "Its Mg is bonded to 1 O of the surface; 1 of its C is bonded to 1 Ti of the surface. Within the adsorbate 3 Mg–C bonds opened.", "closest_bonds": ["adsorbate Mg (which had bonds to 10 C) to surface O (which had bonds to 2 Ti), 1.98 Å", "adsorbate C (which had bonds to 2 C, 1 H and 1 Mg) to surface Ti (which had bonds to 5 O), 2.38 Å"], "energy_from_the_same_zero_eV": -1.27}, {"binding": "Its C is near enough to the surface's Ti for a long or partial bond.", "closest_bonds": ["adsorbate C (which had bonds to 2 C, 1 H and 1 Mg) to surface Ti (which had bonds to 5 O), 2.77 Å"], "energy_from_the_same_zero_eV": -0.74}], "structure": {"about": "In Å, from the slab's nearest atom, with z along the outward normal.", "cell_ang": [[11.325, 0.0, 0.0], [0.0, 10.247, 0.0], [0.0, 0.0, 34.0]], "adsorbate": ["Mg -1.66 0.08 1.07", "C -1.18 -2.31 1.98", "C -1.07 -1.30 2.94", "C 0.31 -0.94 3.05", "C 1.04 -1.74 2.19", "C 0.13 -2.58 1.47", "H -2.06 -2.89 1.75", "H -1.87 -0.94 3.58", "H 0.72 -0.18 3.71", "H 2.11 -1.71 2.05", "H 0.40 -3.54 1.04", "C -1.70 3.24 1.77", "C -3.04 3.71 1.87", "C -3.83 2.70 2.43", "C -2.99 1.62 2.76", "C -1.68 1.93 2.36", "H -0.83 3.87 1.71", "H -3.39 4.67 1.53", "H -4.90 2.75 2.59", "H -3.32 0.73 3.28", "H -0.77 1.46 2.73"], "nearest_atoms_of_the_slab": ["O 0.00 0.00 0.00", "O -3.32 -0.10 -0.04", "O -1.57 5.23 -0.07", "Ti 0.26 -1.75 -0.76", "Ti -1.63 3.50 -0.71", "O 0.27 -3.57 -1.52", "O -5.42 5.05 -0.04", "O 2.11 -5.17 -0.06", "O 0.25 2.98 -0.69", "O -1.67 -2.12 -0.89", "O 2.16 -2.18 -0.69", "O -3.55 2.98 -0.83", "O -1.65 1.54 -1.40", "Ti 2.14 -4.01 -1.50", "O 4.01 -0.08 -0.03", "Ti -3.56 -1.69 -0.99", "Ti -1.64 -3.99 -1.55", "Ti 0.23 1.11 -1.49", "Ti -3.52 1.17 -1.55", "Ti -5.43 3.44 -0.91", "Ti 4.03 -1.68 -0.91", "O -3.55 6.62 -1.49"]}}, "orbital_levels_from_the_vacuum_eV": {"about": "A thin slab's edges differ from a thick crystal's, and may be those of either face. An empty level within 1.2 eV of the vacuum is left out.", "r²SCAN+rVV10": {"clean_slab_over_the_whole_zone": {"highest_filled": -7.73, "lowest_empty": -4.96}, "free_adsorbate": {"highest_filled": -5.53}, "clean_slab_on_the_mesh": {"highest_filled": -7.85, "lowest_empty": -4.96}, "with_the_adsorbate_on_the_mesh": {"highest_filled": -5.85, "lowest_empty": -4.92, "shares_of_those_on_the_adsorbate": [0.93, 0.0]}}, "HSE06": {"clean_slab_over_the_whole_zone": {"highest_filled": -8.46, "lowest_empty": -4.55}, "free_adsorbate": {"highest_filled": -5.96}, "clean_slab_on_the_mesh": {"highest_filled": -8.58, "lowest_empty": -4.55}, "with_the_adsorbate_on_the_mesh": {"highest_filled": -6.26, "lowest_empty": -4.57, "shares_of_those_on_the_adsorbate": [0.94, 0.0]}}}, "notes_on_the_results": {"doubts": ["It counts as whole, but has 6 Mg–C bonds stretched by over 18%, and so has gone part of the way to a reaction."]}, "runs_below": "They are those on the slab with its adsorbate, and any that ran out of memory. The references' had like inputs, and are left out with their warnings. The first steps were stopped after six on purpose, which the DFT code can call a failure.", "run_times": ["relaxations with a learned potential, and not DFT (165 atoms): 30 s on one shared H100.", "search for poses with the learned potential PET-MAD-S 1.6.0 and D3, 2 runs (165 atoms): 1,661 to 2,121 s each on 16 vCPUs (AMD EPYC).", "r²SCAN+rVV10 first steps from several poses in the DFT code, 4 runs (165 atoms): 258 to 690 s each on 8 vCPUs (AMD EPYC).", "r²SCAN+rVV10 relaxation, 5 runs (165 atoms): 63 to 548 s each on 8 vCPUs (AMD EPYC, Intel Xeon).", "r²SCAN+rVV10 single point, 3 runs (165 atoms): 311 to 1,589 s each on 8 vCPUs (AMD EPYC, Intel Xeon).", "rev-vdW-DF2 and RPBE single points (165 atoms): 194 s on 8 vCPUs (Intel Xeon).", "HSE06 single point (165 atoms): 646 s on 8 vCPUs (AMD EPYC).", "run in the DFT code that needed more memory: 1,157 s on 8 vCPUs (Intel Xeon).", "ωB97M-V single point (165 atoms): 1,204 s on 16 vCPUs (AMD EPYC)."]}